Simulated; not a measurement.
{"formula": "ZnGe13Si17P", "space_group": "P1", "property": "relaxed structure and formation energy", "method": {"name": "r²SCAN", "program": "dft", "known_error": "On alloys and other crystals with few anions or none in our tests, it missed measured formation enthalpies by 0.05 eV per atom and volumes by 1.5% on average. Its competing phases and elements may have used any of our builds. Put on one zero, their energies agreed within 0.13 meV per atom in nine of ten, but about one magnetic run in fifty ended in another state."}, "notes": ["A learned potential took the relaxation's first steps, and DFT finished it. No distortion of lower symmetry was looked for, except any that an order of spins or orbitals brings, so the crystal may be unstable against one.", "The hull is built from a list of measured and predicted phases of these elements, in the same method. Most of those were relaxed by a learned potential and then loosely by DFT, which in a few left the potential's cell as it was.", "The states at the Fermi level are averaged over about 0.1 eV.", "A label such as Ge1 counts that element's sites, in the structure's order.", "The formation energy is relative to hcp Zn, diamond Ge, diamond Si and black P (measured enthalpies usually start from red P or else from white P, which lies higher).", "Our list of phases has no other structure of this formula, so none was compared."], "values": {"formation_energy_eV_per_atom": 0.025, "energy_above_hull_meV_per_atom": 50, "cohesive_energy_eV_per_atom": 4.18, "band_gap_eV": 0.0, "states_at_fermi_level_per_eV_per_atom": 0.15, "unenhanced_sommerfeld_coefficient_mJ_per_K2_per_mol_of_atoms": 0.35, "density_g_per_cm3": 3.73, "volume_Å3_per_atom": 21.1, "magnetic_order": "none", "dimensions_of_bonding": 3, "is_polar": true, "nearest_neighbours_Å": {"Si–P": 2.31, "Si–Si": 2.34, "Zn–P": 2.35, "Ge–P": 2.38, "Ge–Si": 2.38}, "neighbours": {"Zn": "1 P at 2.35 Å, 2 Si at 2.37 and 2.38 Å and 1 Ge at 2.41 Å [ZnPSi₂Ge tetrahedron]", "Ge1, Ge2, Ge7 and Ge13": "3 Si at 2.40 to 2.42 Å and 1 Ge at 2.44 to 2.47 Å", "Ge3, Ge9 and Ge12": "2 Si at 2.39 to 2.41 Å and 2 Ge at 2.43 to 2.46 Å", "Ge4 and Ge6": "1 P at 2.38 Å, 1 Si at 2.42 Å and 2 Ge at 2.43 to 2.47 Å", "Ge5": "4 Si (3 at 2.41 and 1 at 2.43 Å) [tetrahedron]", "Ge8 and Ge11": "1 Si at 2.38 to 2.39 Å and 3 Ge at 2.44 Å", "Ge10": "1 Si at 2.38 Å, 1 Zn at 2.41 Å and 2 Ge at 2.43 Å", "Si1, Si7, Si12 and Si13": "2 Si at 2.35 to 2.37 Å and 2 Ge at 2.39 to 2.42 Å", "Si2, Si6, Si10 and Si16": "3 Si at 2.35 to 2.39 Å and 1 Ge at 2.40 to 2.43 Å", "Si3, Si4, Si5 and Si15": "1 Si at 2.35 to 2.36 Å and 3 Ge at 2.38 to 2.42 Å", "Si8": "1 P at 2.31 Å, 2 Si at 2.35 and 2.39 Å and 1 Ge at 2.42 Å", "Si9": "2 Si at 2.34 and 2.35 Å, 1 Zn at 2.38 Å and 1 Ge at 2.38 Å", "Si11": "3 Si (2 at 2.35 and 1 at 2.36 Å) and 1 Zn at 2.37 Å", "Si14": "3 Si (1 at 2.35 and 2 at 2.36 Å) and 1 Ge at 2.41 Å", "Si17": "4 Si (1 at 2.34, 2 at 2.36 and 1 at 2.37 Å) [tetrahedron]", "P": "1 Si at 2.31 Å, 1 Zn at 2.35 Å and 2 Ge at 2.38 Å [PSiZnGe₂ tetrahedron]"}, "lowest_mixture_of_other_formulas": [{"formula": "Si", "share_of_atoms": 0.516}, {"formula": "Ge", "share_of_atoms": 0.406}, {"formula": "ZnSiP2", "space_group": "I-42d", "share_of_atoms": 0.062, "formation_energy_eV_per_atom": -0.404, "structure_is_from": "the Materials Project"}, {"formula": "Zn", "share_of_atoms": 0.016}], "energy_above_that_mixture_meV_per_atom": 50}, "structure": {"cell": {"a": 6.783, "b": 10.317, "c": 10.332, "alpha": 81.85, "beta": 83.81, "gamma": 70.98}, "sites": [["Zn", "1a", 0.0041, -0.0007, 0.0002], ["Ge", "1a", 0.3626, 0.8032, 0.3465], ["Ge", "1a", 0.3652, 0.6755, 0.7211], ["Ge", "1a", 0.3688, 0.2979, 0.8545], ["Ge", "1a", 0.492, 0.6914, 0.9323], ["Ge", "1a", 0.4944, 0.1865, 0.4271], ["Ge", "1a", 0.5017, 0.0573, 0.8039], ["Ge", "1a", 0.4984, 0.5608, 0.3038], ["Ge", "1a", 0.8654, 0.3604, 0.6619], ["Ge", "1a", 0.8737, 0.615, 0.9145], ["Ge", "1a", 0.8814, 0.9819, 0.7951], ["Ge", "1a", 0.9869, 0.3738, 0.8721], ["Ge", "1a", 0.9938, 0.1217, 0.6106], ["Ge", "1a", 0.9947, 0.5048, 0.4878], ["Si", "1a", 0.3612, 0.5488, 0.1033], ["Si", "1a", 0.3649, 0.1731, 0.2206], ["Si", "1a", 0.3682, 0.0443, 0.6002], ["Si", "1a", 0.3695, 0.4222, 0.4772], ["Si", "1a", 0.4915, 0.4372, 0.6779], ["Si", "1a", 0.4955, 0.3161, 0.0575], ["Si", "1a", 0.4968, 0.8157, 0.5498], ["Si", "1a", 0.502, 0.9389, 0.1733], ["Si", "1a", 0.8628, 0.2335, 0.0429], ["Si", "1a", 0.8658, 0.7396, 0.5372], ["Si", "1a", 0.8697, 0.86, 0.1644], ["Si", "1a", 0.8704, 0.1099, 0.4058], ["Si", "1a", 0.874, 0.4823, 0.285], ["Si", "1a", 0.9857, 0.8769, 0.3654], ["Si", "1a", 0.9907, 0.753, 0.7365], ["Si", "1a", 0.9928, 0.6279, 0.1212], ["Si", "1a", 0.9942, 0.2507, 0.2384], ["P", "1a", 0.3717, 0.9251, 0.98]], "relaxed_in": "r²SCAN", "before_relaxation": {"source": "a calculated one from the Open Quantum Materials Database", "space_group": "P1", "cell": {"a": 6.831, "b": 10.403, "c": 10.407, "alpha": 81.73, "beta": 83.75, "gamma": 70.91}, "sites": [["Zn", "1a", 0, 0, 0], ["Ge", "1a", 0.362, 0.8035, 0.3472], ["Ge", "1a", 0.3649, 0.6757, 0.7212], ["Ge", "1a", 0.3704, 0.2982, 0.855], ["Ge", "1a", 0.491, 0.6914, 0.9337], ["Ge", "1a", 0.495, 0.1864, 0.4268], ["Ge", "1a", 0.4986, 0.0568, 0.8044], ["Ge", "1a", 0.4989, 0.5606, 0.3035], ["Ge", "1a", 0.8659, 0.3607, 0.6619], ["Ge", "1a", 0.8743, 0.6155, 0.9152], ["Ge", "1a", 0.88, 0.9806, 0.7948], ["Ge", "1a", 0.9868, 0.3738, 0.8734], ["Ge", "1a", 0.9933, 0.1215, 0.6097], ["Ge", "1a", 0.9949, 0.5058, 0.4865], ["Si", "1a", 0.3602, 0.5476, 0.1039], ["Si", "1a", 0.3653, 0.1729, 0.2202], ["Si", "1a", 0.368, 0.0438, 0.5998], ["Si", "1a", 0.37, 0.4221, 0.4772], ["Si", "1a", 0.4914, 0.4376, 0.6771], ["Si", "1a", 0.4969, 0.3158, 0.0585], ["Si", "1a", 0.4976, 0.8159, 0.5501], ["Si", "1a", 0.5014, 0.9392, 0.1737], ["Si", "1a", 0.8634, 0.2328, 0.0445], ["Si", "1a", 0.8658, 0.74, 0.5366], ["Si", "1a", 0.8686, 0.8594, 0.1651], ["Si", "1a", 0.8714, 0.1097, 0.4046], ["Si", "1a", 0.8749, 0.4814, 0.2843], ["Si", "1a", 0.9844, 0.8775, 0.365], ["Si", "1a", 0.9899, 0.7528, 0.7354], ["Si", "1a", 0.9926, 0.6283, 0.1223], ["Si", "1a", 0.9953, 0.2509, 0.2383], ["P", "1a", 0.369, 0.9249, 0.982]]}}, "notes_on_the_results": {"notes": ["No moments survive from a start with parallel spins.", "Its Fermi level lies about 0.5 eV below a gap of about 0.5 eV, with 1 hole between them for every 32 atoms."]}, "run_times": {"relaxation_and_ground_state": ["The learned potential PET-MAD, first guess at the structure, which DFT may not use (32 atoms): 15 s on 4 vCPUs (Intel Xeon).", "r²SCAN single point, 5 runs (32 atoms): from 24 s (18 k-points, spin-polarised) to 2.7 min (144 k-points, spin-polarised) on 16 vCPUs, summing to 5.7 min.", "r²SCAN relaxation (32 atoms, 60 k-points, 6 steps): 66 s on 16 vCPUs (AMD EPYC).", "r²SCAN single point with band energies (32 atoms, 72 k-points, bands at 214 k-points): 2.6 min on 16 vCPUs (AMD EPYC).", "Together these used 2.5 vCPU-hours."]}}